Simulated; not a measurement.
{"film": "amorphous GeO₂", "guest": "W", "charge": "0", "method": "Plane-wave PAW DFT in our DFT code, at Γ, in fixed periodic cells with one added atom of the guest. Many starts were proposed by a learned potential, and r²SCAN found every structure here, with a cutoff of 330 eV, coarse grids and a held total spin. Energies are single points at those structures, with a free spin and the program's search for lower electronic states, in r²SCAN, r²SCAN+rVV10 and PBEsol at 570 eV, and in HSE06 and DD-PBE0 at 510 eV. (The cutoffs are smooth, and the program's warnings quote their upper ends, 10% higher.) Another method may prefer another site, spin or path than r²SCAN's. DD-PBE0 is PBE0 with 1/ε∞ of exact exchange, here 0.4. A full shell with a wide gap was tested for a magnetic state only in r²SCAN. There is no spin–orbit coupling, and no thermal or zero-point term. A cell's highest filled and lowest empty Kohn–Sham levels are given where they lie at the guest, shifted for its images, which can put them outside the gap.", "cells": "The film is modelled by 6 periodic cells, with no surface, which were chosen from 11 for a low energy and a wide gap. First the learned potential PET-MAD-S 1.6 quenched them from the melt at a median rate of about 60 K/ps, with springs to keep hot anions from pairing. r²SCAN, in an earlier build of our DFT code, then aged each by keeping whichever of over 100 local disturbances lowered it, and r²SCAN+rVV10 relaxed it to zero stress. This record uses 2 of them.", "check_against_measurements": "This film and charge haven't been checked. In the method's main check, which it missed, singly charged ions' barriers in SiO₂ and As₂Se₃ were about a quarter too low. Six looser comparisons were from 56% too low to 31% too high, and four disputed or doubtful measurements were missed by factors of 2 to 9.", "known_errors": "Cells' barriers scatter by a median 21% of their mean. A missed chain leaves a barrier too high, and a missed site too low. Searched twice as hard from another seed, 11 barriers under 2.8 eV moved by a mean of 7% (37% at worst). Higher ones are usually too high: 11 moved by a mean of 12% (39% at worst), mostly downwards. The RPA, at r²SCAN's structures, differed from 113 full shells' barriers by a mean of 4%, and VASP's r²SCAN from 14 barriers by 1%. In cells four times as large, 9 barriers at charge +1 moved by a mean of 1.4%, and 3 other saddles weren't found again. Real films have rarer and deeper traps, and other defects, than a few small cells do.", "film_alone": {"atoms_in_a_cell": {"Ge": 36, "O": 72}, "density_g_per_cm3": 3.45, "r²SCAN_permittivity_at_Γ_as_a_median_of_three_cells": {"static": 5.12, "optical": 2.5}, "gap_at_Γ_eV": {"r²SCAN": 4.08, "r²SCAN+rVV10": 4.04, "PBEsol": 3.39, "HSE06": 5.33, "DD-PBE0": 7.73}}, "definitions": "A cell's barrier is the highest top on the lowest chain of hops found that takes the guest from its lowest site to a site at least 10 Å away, and counts from the lowest site. The search, in r²SCAN, pulled the guest from the low sites in many directions, ran elastic bands between some of them, converged the saddles that mattered, and relaxed to both sides of each. The other methods were run only at the first site and r²SCAN's one or two highest tops, so they can miss their own highest. It's that atom's own barrier, with no field and no other defect. The charge is the whole cell's, and the barrier has no correction for its images. The film's strain energy is that of its atoms as they stand, with the guest taken away, over the untouched film. Its lasting change compares the last site with the first, each emptied and relaxed. Two of the film's atoms count as bonded up to 0.33 Å over their covalent radii's sum, unless both are Si, Ge, B or P and they share two or more N, O or C neighbours. A bond is listed as broken or made only if their distance also changes by over 0.5 Å, and a metal's contacts with metals, Si or Ge aren't listed.", "this_charge's_mean_energy_over_the_stablest_at_mid-gap_eV": {"r²SCAN": 1.05, "HSE06": 1.81}, "mean_barrier_eV": {"r²SCAN": 5.87, "r²SCAN+rVV10": 5.83, "PBEsol": 5.3, "HSE06": 6.22, "DD-PBE0": 6.8}, "methods_spread_percent_of_r²SCAN's": 26, "methods_agree_on_the_cells'_order": true, "rates": {"about": "log₁₀ of the rate a second of such a move, from each method's mean barrier, with an assumed prefactor of 10¹³ a second, no field, and the film and the charge unchanged. An error of 0.2 eV is 1.5 powers of ten at 400 °C.", "100 °C": {"r²SCAN": -66.3, "r²SCAN+rVV10": -65.7, "PBEsol": -58.6, "HSE06": -71.0, "DD-PBE0": -78.8, "r²SCAN's_slowest_and_fastest_cells": [-79.0, -53.6]}, "400 °C": {"r²SCAN": -30.9, "r²SCAN+rVV10": -30.6, "PBEsol": -26.7, "HSE06": -33.6, "DD-PBE0": -37.9, "r²SCAN's_slowest_and_fastest_cells": [-38.0, -23.9]}}, "by_cell": {"cell 1": {"search": "215 pulls (68 of them drawing together atoms of the film that had lost a bond) and 7 bands met 186 sites and 6 converged saddles, in 13,444 force calls, of which the last 7,877 gained little or nothing.", "barrier_eV": {"r²SCAN": 6.81, "r²SCAN+rVV10": 6.76, "PBEsol": 5.96, "HSE06": 7.23, "DD-PBE0": 8.0}, "r²SCAN": {"lowest_site": {"film's_bonds_changed": {"broken": {"Ge–O": 7}, "made": {"Ge–Ge": 1, "Ge–O": 1}}, "neighbours_Å": "O 1.68, O 1.91, O 1.91, O 1.93, O 1.95, O 2.54", "guest's_Bader_charge_e": 3.09, "cell's_moment_μB": 0, "film's_strain_energy_eV": 17.67, "atoms_within_3.6_Å_of_the_guest_xyz": "O -0.34 0.66 -1.51; O 1.90 -0.22 0.00; O -0.23 -1.84 -0.48; O -1.70 -0.15 0.90; O 0.31 1.65 0.99; O 0.30 -1.03 2.31; Ge -1.35 -0.51 2.58; Ge 0.90 -3.10 -0.82; Ge 3.22 0.10 -1.09; Ge 1.31 2.55 2.07"}, "highest_top": {"distance_from_the_lowest_site_Å": 5.8, "film's_bonds_changed_since_then": {"broken": {"Ge–O": 1}, "made": {"Ge–O": 4}}, "neighbours_Å": "O 1.68, O 1.69, O 2.27, O 2.29, O 2.40, O 2.44, O 2.57", "guest's_Bader_charge_e": 2.84, "cell's_moment_μB": 0, "lowest_empty_level": {"over_the_film's_valence_edge_eV": 3.14, "share_on_the_guest": 0.56}, "film's_strain_energy_eV": 19.51, "atoms_within_3.6_Å_of_the_guest_xyz": "O -1.36 -0.06 -0.98; O -0.57 1.05 1.19; O 0.42 1.84 -1.27; O 1.63 -0.47 -1.54; O -1.43 -1.25 1.47; O 0.73 -2.32 -0.17; O 1.78 1.60 0.93; Ge 1.26 -2.22 -1.90; Ge 1.83 2.73 -0.52; O -2.30 -2.40 -0.82; O -0.76 0.44 -3.45"}, "hops": [{"top_eV": 2.84, "neighbours_at_the_top_Å": "O 1.70, O 1.94, O 1.97, O 2.05, O 2.33, O 2.65", "next_site_eV": 0.43, "neighbours_there_Å": "O 1.69, O 1.74, O 1.87, O 1.89, O 2.77", "guest_moves_Å": 1.4, "film's_largest_move_Å": 2.3, "lesser_sites_passed": 1}, {"top_eV": 3.92, "top_is": "the highest point of a pull or a band, as no saddle converged", "neighbours_at_the_top_Å": "O 1.69, O 1.79, O 2.07, O 2.10, O 2.13", "next_site_eV": 0.21, "neighbours_there_Å": "O 1.70, O 1.74, O 1.87, O 1.88, O 2.65", "guest_moves_Å": 1.1, "film's_largest_move_Å": 2.4}, {"top_eV": 3.3, "top_is": "the highest point of a pull or a band, as no saddle converged", "neighbours_at_the_top_Å": "O 1.71, O 1.73, O 1.90, O 2.00, O 2.36", "next_site_eV": 2.13, "neighbours_there_Å": "O 1.71, O 1.72, O 1.89, O 1.92, O 2.54", "guest_moves_Å": 2.6, "film's_largest_move_Å": 4.5}, {"top_eV": 3.92, "top_is": "the highest point of a pull or a band, as no saddle converged", "neighbours_at_the_top_Å": "O 1.71, O 1.71, O 1.92, O 2.08, O 2.64", "next_site_eV": 2.16, "neighbours_there_Å": "O 1.71, O 1.72, O 1.90, O 1.91, O 2.55", "guest_moves_Å": 0.1, "film's_largest_move_Å": 1.1}, {"top_eV": 6.81, "top_is": "the highest point of a pull or a band, as no saddle converged", "neighbours_at_the_top_Å": "O 1.68, O 1.69, O 2.27, O 2.29, O 2.40, O 2.44, O 2.57", "next_site_eV": 3.59, "neighbours_there_Å": "O 1.69, O 1.72, O 1.88, O 2.08, O 2.24, O 2.57", "guest_moves_Å": 4.8, "film's_largest_move_Å": 6.2, "lesser_sites_passed": 3}, {"top_eV": 5.42, "neighbours_at_the_top_Å": "O 1.70, O 1.78, O 1.82, O 2.06, O 2.13, O 2.64", "next_site_eV": 3.72, "neighbours_there_Å": "O 1.70, O 1.81, O 1.82, O 1.87, O 2.24", "guest_moves_Å": 3.1, "film's_largest_move_Å": 2.9, "lesser_sites_passed": 5}], "film's_bonds_changed_at_the_end": {"broken": {"Ge–O": 3}, "made": {"Ge–O": 6}}, "lasting_change_in_the_film_eV": 1.82}}, "cell 2": {"search": "380 pulls (158 of them drawing together atoms of the film that had lost a bond) and 13 bands met 306 sites and 15 converged saddles, in 23,696 force calls, of which the last 8,220 gained little or nothing.", "barrier_eV": {"r²SCAN": 4.93, "r²SCAN+rVV10": 4.89, "PBEsol": 4.65, "HSE06": 5.2, "DD-PBE0": 5.6}, "r²SCAN": {"lowest_site": {"film's_bonds_changed": {"broken": {"Ge–O": 4}}, "neighbours_Å": "O 1.76, O 1.85, O 1.90, O 1.90, O 2.03, O 2.16", "guest's_Bader_charge_e": 3.12, "cell's_moment_μB": 0, "highest_filled_level": {"over_the_film's_valence_edge_eV": 1.55, "share_on_the_guest": 0.04}, "lowest_empty_level": {"over_the_film's_valence_edge_eV": 4.13, "share_on_the_guest": 0.54}, "film's_strain_energy_eV": 16.85, "atoms_within_3.6_Å_of_the_guest_xyz": "O -0.10 0.51 -1.68; O 1.77 0.31 0.43; O 0.48 -1.76 -0.53; O -0.82 1.59 0.65; O -1.87 -0.78 0.04; O -0.28 -0.81 1.98; Ge 0.56 -0.87 -3.13; Ge -1.94 -2.00 1.78; Ge -0.51 -3.22 -0.65; Ge -2.69 -1.38 -1.44; Ge 3.10 -0.24 1.48; O 2.24 -0.32 -2.68; Ge -1.91 2.39 1.76; Ge 0.88 -1.28 3.22"}, "highest_top": {"distance_from_the_lowest_site_Å": 1.8, "film's_bonds_changed_since_then": {"broken": {"Ge–O": 1}, "made": {"Ge–O": 1}}, "neighbours_Å": "O 1.82, O 1.82, O 1.86, O 1.88, O 2.30, O 2.73, Ge 3.03", "guest's_Bader_charge_e": 2.95, "cell's_moment_μB": 0, "lowest_empty_level": {"over_the_film's_valence_edge_eV": 3.17, "share_on_the_guest": 0.45}, "film's_strain_energy_eV": 18.66, "atoms_within_3.6_Å_of_the_guest_xyz": "O -1.27 -0.43 -1.23; O -1.31 0.30 1.23; O 1.13 -0.74 1.27; O 1.31 -0.46 -1.27; O -0.19 -2.29 0.12; O 1.75 1.77 1.14; Ge -1.87 2.25 -0.81; Ge 2.99 -0.95 -1.36; Ge -1.63 -1.56 -2.77"}, "hops": [{"top_eV": 4.93, "top_is": "the highest point of a pull or a band, as no saddle converged", "neighbours_at_the_top_Å": "O 1.82, O 1.82, O 1.86, O 1.88, O 2.30, O 2.73, Ge 3.03", "next_site_eV": 1.23, "neighbours_there_Å": "O 1.73, O 1.79, O 1.82, O 1.83, O 2.41", "guest_moves_Å": 1.9, "film's_largest_move_Å": 2.2, "lesser_sites_passed": 1}, {"top_eV": 3.98, "top_is": "the highest point of a pull or a band, as no saddle converged", "neighbours_at_the_top_Å": "O 1.70, O 1.79, O 1.82, O 1.82, O 2.67", "next_site_eV": 1.86, "neighbours_there_Å": "O 1.75, O 1.77, O 1.79, O 1.85, O 2.42", "guest_moves_Å": 1.9, "film's_largest_move_Å": 1.8}, {"top_eV": 3.85, "top_is": "the highest point of a pull or a band, as no saddle converged", "neighbours_at_the_top_Å": "O 1.71, O 1.71, O 1.81, O 2.12, O 2.38", "next_site_eV": 1.76, "neighbours_there_Å": "O 1.70, O 1.76, O 1.78, O 1.92", "guest_moves_Å": 0.7, "film's_largest_move_Å": 2.8, "lesser_sites_passed": 1}, {"top_eV": 3.89, "neighbours_at_the_top_Å": "O 1.71, O 1.77, O 1.77, O 2.15, O 2.47", "next_site_eV": 1.85, "neighbours_there_Å": "O 1.70, O 1.74, O 1.88, O 2.02, O 2.24, O 2.70", "guest_moves_Å": 2.4, "film's_largest_move_Å": 2.1, "lesser_sites_passed": 2}, {"top_eV": 4.38, "top_is": "the highest point of a pull or a band, as no saddle converged", "neighbours_at_the_top_Å": "O 1.71, O 1.74, O 1.80, O 2.10", "next_site_eV": 1.64, "neighbours_there_Å": "O 1.71, O 1.72, O 1.86, O 1.88", "guest_moves_Å": 4.1, "film's_largest_move_Å": 3.6, "lesser_sites_passed": 6}, {"top_eV": 4.89, "top_is": "the highest point of a pull or a band, as no saddle converged", "neighbours_at_the_top_Å": "O 1.71, O 1.74, O 1.82, O 2.06, O 2.27", "next_site_eV": 1.95, "neighbours_there_Å": "O 1.69, O 1.78, O 1.80, O 2.04, O 2.46, O 2.76", "guest_moves_Å": 5.6, "film's_largest_move_Å": 5.2, "lesser_sites_passed": 8}], "film's_bonds_changed_at_the_end": {"broken": {"Ge–O": 8}, "made": {"Ge–O": 9}}, "lasting_change_in_the_film_eV": 9.89}}}, "doubts": ["Some of these results are doubtful; see the notes after them."], "notes_on_the_results": {"doubts": ["At the highest top in cell 1, in r²SCAN, r²SCAN+rVV10, PBEsol and HSE06, an electron lies in the film, away from the guest.", "The highest top in cell 1 is the highest point of a pull or a band, as no saddle converged, so it's rough.", "In cell 1 the guest leaves the film damaged, so a lower way probably exists, which may be a collective one.", "The highest top in cell 2 is the highest point of a pull or a band, as no saddle converged, so it's rough.", "In cell 2 the guest leaves the film damaged, so a lower way probably exists, which may be a collective one."]}, "run_times": ["further relaxations at one charge, in r²SCAN at the searches' cutoff, in our DFT code, 2 runs (109 atoms): 121 to 155 s each on one H100.", "a stretch of the search for hops, in r²SCAN at the searches' cutoff, in our DFT code, 4 runs (109 atoms): 376 to 2,240 s each on one H100.", "searches for saddles and their ends with a learned potential, and not DFT, 4 runs (109 atoms): 558 to 1,108 s each on one shared H100.", "single points in r²SCAN, with the search for lower states, in our DFT code, 8 runs (108 to 109 atoms): 323 to 3,140 s each on 8 vCPUs (AMD EPYC 9755).", "single points in r²SCAN, then r²SCAN+rVV10, then PBEsol, with the search for lower states, in our DFT code, 5 runs (109 atoms): 267 to 416 s each on 8 vCPUs (AMD EPYC 9755).", "single points in HSE06, then DD-PBE0, with the search for lower states, in our DFT code, 5 runs (109 atoms): 34 to 52 s each on one H100.", "relaxations of the film with the guest taken out, in r²SCAN at the searches' cutoff, in our DFT code, 2 runs (108 atoms): 1,170 to 1,696 s each on 4 vCPUs (AMD EPYC 9755)."]}